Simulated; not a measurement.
{"property": "hyperfine couplings of a paramagnetic defect, as ESR and ENDOR would see them", "host": "cubic BN", "formula": "BN", "defect": "O on a site of N next to a vacancy of N", "symbol": "O_N–v_N", "charge": 1, "spin_S": "1/2", "method": "Every coupling is calculated by DFT, and not measured, in the plane-wave PAW program VASP 6.6.1 (a patched build), with the tensors as in Szász, Hornos, Marsman and Gali (Phys. Rev. B 88, 075202). Each is under its method's name: the screened hybrid HSE06; DD-PBE0, an unscreened hybrid with a share of 1/ε∞ = 0.224 of exact exchange (with ε∞ from r²SCAN in our DFT code); the meta-GGA r²SCAN; or the GGA PBEsol. With less exact exchange a trapped carrier tends to spread further. The cell has 216 sites, on r²SCAN's lattice from our DFT code, with the Γ point alone, a cutoff of 400 eV and the PAW files B, N and O. The starting structure and the spin came from an earlier search over sites, shapes and spins, in r²SCAN and HSE06 in our DFT code. HSE06 relaxed it at that spin, aiming at forces under 0.05 eV/Å. Each method was then made self-consistent at that one structure and spin, from HSE06's orbitals. The contact term includes VASP's perturbative term for the core's polarisation at B, N and O, which VASP finds with a GGA's potential in every method. The calculation is scalar-relativistic, with no spin–orbit coupling, and so has no g shift and no orbital term. It has no vibrations either. Nuclear spins, moments and abundances are from EasySpin's table, after Stone (IAEA INDC(NDS)-0658 and 0650).", "lab_check": "For nuclei other than transition-metal guests' own, the method passed its check against 73 measured couplings of 45 centres: HSE06's median error in a coupling's size was 7%, with 65 within 30%. DD-PBE0's was 7%, r²SCAN's 10% and PBEsol's 19%. HSE06's median error in 16 measured quadrupole couplings' sizes was 8%, and 58 of 71 centres had the point group of their source's model. Signs weren't checked, and many of the measured values were read from abstracts or from others' tables. Another 8 measured centres have no finished calculation.", "known_error": "In tests in HSE06 on a few centres, the largest coupling of the atom with the most spin changed by up to 7% in a cell twice as large (5 centres, in SiC, AlN, Si₃N₄ and HfO₂), by up to 3% with a higher cutoff and finer grids (9 centres), and by under 1% when relaxed further (10). In the first two of those tests, weaker couplings changed by up to 11% and 6%. All of those were at the Γ point. For five more centres in smaller cells of InGaZnO₄, In₂O₃ and ZnO, three of them at a mean-value point, the higher cutoff and finer grids changed none by over 4%. In narrower gaps the spin reaches further, and the errors are larger: for Se⁺ in Si, in PBEsol, 512 sites on a mesh changed the nearest Si's coupling by about 20%, and a weaker one by over a factor of two. Each PAW file was tested on a few small radicals or free ions, against all-electron X2C in PySCF in the same functional, with the coupling's operator by our own code. Each isotope below has VASP's error in a for the worst test with s-like spin, and for the worst with pure p or d spin, whose a comes from polarisation alone, where there was such a test. Those errors are percentages of the all-electron HSE06 value, and a positive one lies on the side away from zero. With p or d spin, much of r²SCAN's and PBEsol's difference from HSE06 in a is this error in the core's treatment, so b and the atoms' spins compare the functionals more fairly. The field gradients weren't tested in that way. Quadrupole couplings of B, Zn, Ga, Ge and In may be somewhat off. Searching 61 defects again, with three times the random moves, found a lower state at 7 of their 183 stable charges (4%).", "definitions": "Couplings are for H = S·A·I, with the state's whole spin S, and include the sign of the isotope's magnetic moment. The isotropic part a is the contact term. The axial part b is half of the dipolar principal value of largest size, so an axial tensor has a + 2b along its axis and a − b across it. At g = 2, 28.0 MHz splits a line by 1 mT. Vzz is the electric field gradient's principal value of largest size, and η is |Vxx − Vyy|/|Vzz|. In the methods other than HSE06, b and Vzz are from the principal values whose axes lie nearest to HSE06's. An atom's spin is the net spin, in electrons, of all the space that is nearer to it than to any other atom, so a vacancy's is shared among its neighbours. The parts by angular momentum are those within its PAW sphere, which misses much of a diffuse orbital and can take in some of a neighbour's. Places are in Å from the defect's middle. They and the axes are in the Cartesian frame of the primitive cell below. A small v is a vacancy.", "notes": ["In the search this charge was never the lowest, at any Fermi level in the gap, so it would be seen only out of equilibrium, as after light or irradiation."], "structure_in_HSE06": {"in_words": "One O lies on a 4-fold site of N, with 3 B at 1.54 to 1.55 Å. A 4-fold site of N is empty, 2.68 Å from the O. Of the host's other atoms, these have drawn together: B–B from 2.55 to 1.93 Å.", "atoms_as_element_x_y_z_spin": ["O -0.95 -0.95 0.05 0.03", "B 0.45 0.46 -1.05 0.34", "B -1.79 0.03 0.88 0.00", "B 0.03 -1.79 0.88 0.00", "B -1.79 -1.79 -0.94 0.00", "B 1.82 1.82 -1.09 0.17", "B -0.05 1.89 0.92 0.11", "B 1.90 -0.05 0.92 0.11"]}, "spin_on_all_atoms_by_element": {"HSE06": {"B": 0.82, "N": 0.14, "O": 0.03}, "DD-PBE0": {"B": 0.82, "N": 0.14, "O": 0.03}, "r²SCAN": {"B": 0.83, "N": 0.14, "O": 0.03}, "PBEsol": {"B": 0.8, "N": 0.16, "O": 0.04}}, "isotopes": {"¹⁷O": {"I": "5/2", "γ/2π_MHz/T": -5.774, "Q_barn": -0.0256, "natural_abundance_percent": 0.038, "tests_on_radicals": {"with s-like spin": {"all_electron_a_in_HSE06_MHz": -275, "VASP's_error_percent": {"HSE06": 3, "r²SCAN": 15, "PBEsol": 6}}, "with pure p spin": {"all_electron_a_in_HSE06_MHz": -58.8, "VASP's_error_percent": {"HSE06": 5, "r²SCAN": 69, "PBEsol": 19}}, "VASP's_error_in_b_in_HSE06_percent": 2}}, "¹¹B": {"I": "3/2", "γ/2π_MHz/T": 13.663, "Q_barn": 0.04059, "natural_abundance_percent": 80.1, "tests_on_radicals": {"with s-like spin": {"all_electron_a_in_HSE06_MHz": 375, "VASP's_error_percent": {"HSE06": 1, "r²SCAN": 2, "PBEsol": 4}}, "with pure p spin": {"all_electron_a_in_HSE06_MHz": -22.0, "VASP's_error_percent": {"HSE06": 99, "r²SCAN": -81, "PBEsol": 5}}, "VASP's_error_in_b_in_HSE06_percent": 2}}, "¹⁴N": {"I": "1", "γ/2π_MHz/T": 3.078, "Q_barn": 0.02044, "natural_abundance_percent": 99.632, "tests_on_radicals": {"with s-like spin": {"all_electron_a_in_HSE06_MHz": 127, "VASP's_error_percent": {"HSE06": 2, "r²SCAN": 13, "PBEsol": 5}}, "with pure p spin": {"all_electron_a_in_HSE06_MHz": 26.2, "VASP's_error_percent": {"HSE06": 6, "r²SCAN": 67, "PBEsol": 22}}, "VASP's_error_in_b_in_HSE06_percent": 3}}}, "about_the_shells": "No symmetry was imposed on the runs. The approximate point group has those of the crystal's operations that keep the nearby atoms within 0.07 Å (0.2 Å in a flexible network, if its bonds match), and the main spins and their couplings within 15%, in HSE06 or on a mesh if one was run. Spins and tensors are averaged over it, since the supercell and its k-point often have less symmetry than the defect. Where they split like nuclei by more than that, the group found is too low. A shell is the nuclei of one element that lie about as far from the defect's middle and whose principal values match within about 5% of the largest, by symmetry or by chance. Its values are their mean, and its place, neighbours and axis are those of one of them. Only the defect's own atoms, those with the most spin and the most strongly coupled are given, and none that lies nearly as close to the defect's image in the next cell. The values are for one frozen structure, whose spin can be gathered on fewer atoms than ESR finds. A real centre that hops or tunnels between like distortions shows their average, and one on another of the host's sites may differ.", "approximate_point_group": "Cs", "shells": [{"nucleus": "¹⁷O", "count": 1, "role": "the defect's own", "place_Å": "-0.95 -0.95 0.05", "from_the_nearest_atom_with_the_most_spin_Å": 2.27, "neighbours": "3 B at 1.54 to 1.55 Å", "spin_on_each_atom": {"HSE06": 0.034, "DD-PBE0": 0.034, "r²SCAN": 0.034, "PBEsol": 0.037}, "spin_in_its_sphere_in_HSE06": {"s": 0.004, "p": 0.021}, "isotropic_a_MHz": {"HSE06": -35.7, "DD-PBE0": -35.5, "r²SCAN": -38.0, "PBEsol": -35.5}, "core's_part_of_a_in_HSE06_MHz": 3.4, "axial_b_MHz": {"HSE06": -4.92, "DD-PBE0": -4.95, "r²SCAN": -4.94, "PBEsol": -5.22}, "principal_values_in_HSE06_MHz": [-45.5, -30.8, -30.7], "axis_of_b_in_HSE06": "0.59 0.59 -0.55", "quadrupole_coupling_eQVzz/h_MHz": {"HSE06": 6.72, "DD-PBE0": 6.7, "r²SCAN": 6.58, "PBEsol": 6.29}, "η_in_HSE06": 0.02}, {"nucleus": "¹¹B", "count": 1, "place_Å": "1.82 1.82 -1.09", "from_the_nearest_atom_with_the_most_spin_Å": 1.93, "neighbours": "3 N at 1.54 to 1.61 Å and 1 B at 1.93 Å", "spin_on_each_atom": {"HSE06": 0.169, "DD-PBE0": 0.169, "r²SCAN": 0.17, "PBEsol": 0.164}, "spin_in_its_sphere_in_HSE06": {"s": 0.021, "p": 0.1}, "isotropic_a_MHz": {"HSE06": 91.4, "DD-PBE0": 91.1, "r²SCAN": 103, "PBEsol": 83.5}, "core's_part_of_a_in_HSE06_MHz": -16.0, "axial_b_MHz": {"HSE06": 15.0, "DD-PBE0": 14.9, "r²SCAN": 15.5, "PBEsol": 14.0}, "principal_values_in_HSE06_MHz": [121, 78.0, 74.7], "axis_of_b_in_HSE06": "0.68 0.68 -0.27", "quadrupole_coupling_eQVzz/h_MHz": {"HSE06": 0.74, "DD-PBE0": 0.73, "r²SCAN": 0.75, "PBEsol": 0.69}, "η_in_HSE06": 0.32}, {"nucleus": "¹¹B", "count": 1, "role": "the one with the most spin in HSE06", "place_Å": "0.45 0.46 -1.05", "neighbours": "2 N at 1.56 Å and 1 B at 1.93 Å", "spin_on_each_atom": {"HSE06": 0.341, "DD-PBE0": 0.341, "r²SCAN": 0.344, "PBEsol": 0.33}, "spin_in_its_sphere_in_HSE06": {"s": 0.014, "p": 0.207}, "isotropic_a_MHz": {"HSE06": 23.3, "DD-PBE0": 23.7, "r²SCAN": 50.6, "PBEsol": 30.0}, "core's_part_of_a_in_HSE06_MHz": -40.0, "axial_b_MHz": {"HSE06": 29.1, "DD-PBE0": 29.1, "r²SCAN": 31.1, "PBEsol": 27.4}, "principal_values_in_HSE06_MHz": [81.6, -6.18, -5.49], "axis_of_b_in_HSE06": "0.58 0.58 -0.57", "quadrupole_coupling_eQVzz/h_MHz": {"HSE06": 1.56, "DD-PBE0": 1.56, "r²SCAN": 1.42, "PBEsol": 1.47}, "η_in_HSE06": 0.4}, {"nucleus": "¹¹B", "count": 2, "place_Å": "-0.05 1.89 0.92", "from_the_nearest_atom_with_the_most_spin_Å": 2.49, "neighbours": "3 N at 1.51 to 1.52 Å", "spin_on_each_atom": {"HSE06": 0.109, "DD-PBE0": 0.108, "r²SCAN": 0.11, "PBEsol": 0.101}, "spin_in_its_sphere_in_HSE06": {"s": 0.009, "p": 0.051}, "isotropic_a_MHz": {"HSE06": 33.9, "DD-PBE0": 34.0, "r²SCAN": 45.1, "PBEsol": 31.3}, "core's_part_of_a_in_HSE06_MHz": -8.88, "axial_b_MHz": {"HSE06": 7.59, "DD-PBE0": 7.61, "r²SCAN": 7.91, "PBEsol": 7.2}, "principal_values_in_HSE06_MHz": [49.1, 26.6, 26.1], "axis_of_b_in_HSE06": "-0.52 0.60 0.61", "quadrupole_coupling_eQVzz/h_MHz": {"HSE06": 2.7, "DD-PBE0": 2.68, "r²SCAN": 2.62, "PBEsol": 2.42}, "η_in_HSE06": 0.03}, {"nucleus": "¹¹B", "count": 2, "place_Å": "0.05 1.89 -2.79", "from_the_nearest_atom_with_the_most_spin_Å": 2.3, "neighbours": "4 N at 1.54 to 1.57 Å", "spin_on_each_atom": {"HSE06": 0.011, "DD-PBE0": 0.011, "r²SCAN": 0.01, "PBEsol": 0.012}, "spin_in_its_sphere_in_HSE06": {"s": 0.003, "p": 0.002}, "isotropic_a_MHz": {"HSE06": 16.2, "DD-PBE0": 16.2, "r²SCAN": 16.7, "PBEsol": 16.1}, "core's_part_of_a_in_HSE06_MHz": 0.17, "axial_b_MHz": {"HSE06": 0.96, "DD-PBE0": 0.96, "r²SCAN": 0.88, "PBEsol": 0.95}, "principal_values_in_HSE06_MHz": [18.1, 15.6, 14.8], "axis_of_b_in_HSE06": "0.22 -0.33 0.92", "quadrupole_coupling_eQVzz/h_MHz": {"HSE06": 0.21, "DD-PBE0": 0.21, "r²SCAN": 0.21, "PBEsol": 0.21}, "η_in_HSE06": 0.73}, {"nucleus": "¹⁴N", "count": 2, "place_Å": "2.79 0.95 -1.91", "from_the_nearest_atom_with_the_most_spin_Å": 2.54, "neighbours": "4 B at 1.54 to 1.56 Å", "spin_on_each_atom": {"HSE06": 0.033, "DD-PBE0": 0.033, "r²SCAN": 0.033, "PBEsol": 0.033}, "spin_in_its_sphere_in_HSE06": {"s": 0.004, "p": 0.02}, "isotropic_a_MHz": {"HSE06": 12.7, "DD-PBE0": 12.6, "r²SCAN": 14.2, "PBEsol": 11.7}, "core's_part_of_a_in_HSE06_MHz": -1.41, "axial_b_MHz": {"HSE06": 1.98, "DD-PBE0": 1.98, "r²SCAN": 2.09, "PBEsol": 1.97}, "principal_values_in_HSE06_MHz": [16.7, 10.8, 10.7], "axis_of_b_in_HSE06": "0.88 0.04 -0.47", "quadrupole_coupling_eQVzz/h_MHz": {"HSE06": -0.23, "DD-PBE0": -0.23, "r²SCAN": -0.24, "PBEsol": -0.24}, "η_in_HSE06": 0.93}, {"nucleus": "¹¹B", "count": 2, "place_Å": "3.68 1.86 -2.79", "from_the_nearest_atom_with_the_most_spin_Å": 3.92, "neighbours": "4 N at 1.54 to 1.57 Å", "spin_on_each_atom": {"HSE06": 0.009, "DD-PBE0": 0.009, "r²SCAN": 0.01, "PBEsol": 0.01}, "spin_in_its_sphere_in_HSE06": {"s": 0.001, "p": 0.006}, "isotropic_a_MHz": {"HSE06": 6.66, "DD-PBE0": 6.69, "r²SCAN": 7.58, "PBEsol": 6.47}, "core's_part_of_a_in_HSE06_MHz": -1.0, "axial_b_MHz": {"HSE06": 1.32, "DD-PBE0": 1.33, "r²SCAN": 1.4, "PBEsol": 1.37}, "principal_values_in_HSE06_MHz": [9.31, 5.52, 5.15], "axis_of_b_in_HSE06": "0.54 0.61 -0.58", "quadrupole_coupling_eQVzz/h_MHz": {"HSE06": -0.06, "DD-PBE0": -0.06, "r²SCAN": -0.07, "PBEsol": -0.06}}, {"nucleus": "¹¹B", "count": 2, "place_Å": "1.85 -1.74 -0.95", "from_the_nearest_atom_with_the_most_spin_Å": 2.61, "neighbours": "4 N at 1.55 to 1.57 Å", "spin_on_each_atom": {"HSE06": 0.004, "DD-PBE0": 0.004, "r²SCAN": 0.004, "PBEsol": 0.004}, "spin_in_its_sphere_in_HSE06": {"s": 0.001, "p": 0.001}, "isotropic_a_MHz": {"HSE06": 5.6, "DD-PBE0": 5.59, "r²SCAN": 5.91, "PBEsol": 5.46}, "core's_part_of_a_in_HSE06_MHz": -0.07, "axial_b_MHz": {"HSE06": 0.67, "DD-PBE0": 0.67, "r²SCAN": 0.65, "PBEsol": 0.65}, "principal_values_in_HSE06_MHz": [6.93, 5.1, 4.75], "axis_of_b_in_HSE06": "-0.40 0.92 -0.01", "quadrupole_coupling_eQVzz/h_MHz": {"HSE06": -0.15, "DD-PBE0": -0.14, "r²SCAN": -0.15, "PBEsol": -0.13}}], "agreement_between_methods": {"about": "Each is against HSE06. The overlap is 1 − Σ|s − s′|/Σ(|s| + |s′|) over all atoms, and is 1 where their spins are the same. The counts and the mean are over the shells above that have a principal value of 5 MHz or more in HSE06, and the mean is of the changes' sizes, in the principal value whose axis lies nearest to that of HSE06's largest. DD-PBE0 has nearly HSE06's share of exact exchange in this host, so their agreement is little test.", "DD-PBE0": {"overlap_of_the_atoms'_spins": 1.0, "shells_with_the_same_sign_of_a": "8 of 8", "same_strongest_shell": true, "mean_change_in_the_largest_principal_value_percent": 0}, "r²SCAN": {"overlap_of_the_atoms'_spins": 0.99, "shells_with_the_same_sign_of_a": "8 of 8", "same_strongest_shell": true, "mean_change_in_the_largest_principal_value_percent": 13}, "PBEsol": {"overlap_of_the_atoms'_spins": 0.97, "shells_with_the_same_sign_of_a": "8 of 8", "same_strongest_shell": true, "mean_change_in_the_largest_principal_value_percent": 4}}, "host_crystal": {"space_group": "F-43m", "primitive_cell_Å": ["1.8049 -1.8049 0.0000", "-1.8049 0.0000 -1.8049", "1.8049 1.8049 0.0000"], "supercell_matrix": [[-3, 0, 3], [-3, 0, -3], [-3, -6, -3]], "nearest_image_Å": 10.8}, "run_times": ["a rough start in PBEsol or PBEsol+U, an HSE06 relaxation, and the couplings in HSE06 and then in the three other methods, in VASP (215 atoms): 1,721 s on 16 vCPUs (AMD EPYC)."]}